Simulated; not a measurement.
{"formula": "La2MnPt4Ge3", "space_group": "P-4m2", "property": "electric field gradients and quadrupole couplings", "method": {"name": "r²SCAN", "program": "our DFT code", "known_error": "In our tests on 74 crystals, none a known magnet or with a U, 83 quadrupole couplings lay typically 10% from the measured ones, but small ones can be far off, and in four salts with nearly degenerate d orbitals Fe's Mössbauer splittings were mostly 1.6 to 3 times too large."}, "notes": ["The gradients are for atoms at rest. Vzz is the tensor's principal value of largest size. A coupling is the size of eQVzz/h, for the isotope's tabulated quadrupole moment Q (Stone, IAEA, INDC(NDS)-0833, 2021). A site's number counts its element's sites in the structure's order. The gradients are calculated with harder PAW data than usual, which can change the gradients at elements other than Pt by about a tenth.", "Spin–orbit coupling is left out, which can move the gradients at and beside Pt. In our tests it moved some heavy elements' by next to nothing, and Bi's in Bi₂Se₃ by over half.", "The gradients are those of the magnetic state, whose order, uneven filling of the orbitals or slight distortion can give a site a gradient or an asymmetry that the structure's symmetry forbids. Where it makes a site's atoms differ, the largest is given. An NQR line leaves out the hyperfine field of that order, which would split it.", "The remaining notes are on the crystal's structure and ground state.", "r²SCAN can give a metal moments that are too large, or that the real one lacks, and can choose the wrong order."], "caution": "Some of these results are doubtful; see the notes after them.", "values": {"sites": {"La": {"Vzz_1e21_V_per_m2": 2.68, "asymmetry": 0.65, "isotope": "139La", "quadrupole_coupling_size_MHz": 13.4, "highest_NQR_line_MHz": 2.74}, "Mn": {"Vzz_1e21_V_per_m2": 3.14, "asymmetry": 0.0, "isotope": "55Mn", "quadrupole_coupling_size_MHz": 25.1, "highest_NQR_line_MHz": 7.52}, "Ge1": {"Vzz_1e21_V_per_m2": -0.12, "asymmetry": 0.0, "isotope": "73Ge", "quadrupole_coupling_size_MHz": 0.551, "highest_NQR_line_MHz": 0.092}, "Ge2": {"Vzz_1e21_V_per_m2": -1.6, "asymmetry": 0.39, "isotope": "73Ge", "quadrupole_coupling_size_MHz": 7.6, "highest_NQR_line_MHz": 1.25}}}, "structure": {"cell": {"a": 4.373, "c": 10.208}, "sites": [["La", "2g", 0, 0.5, 0.2509], ["Mn", "1a", 0, 0, 0], ["Pt", "1c", 0.5, 0.5, 0.5], ["Pt", "1d", 0, 0, 0.5], ["Pt", "2g", 0, 0.5, 0.8711], ["Ge", "1b", 0.5, 0.5, 0], ["Ge", "2g", 0, 0.5, 0.6287]], "relaxed_in": "r²SCAN", "starting_structure": "a calculated one from the Alexandria database"}, "ground_state": {"method": "r²SCAN", "program": "our DFT code", "energy_above_hull_meV_per_atom": 38, "magnetic_order": "antiferromagnetic"}, "notes_on_the_results": {"notes": ["At Pt1, a coarser mesh of k-points changes the gradient by 10%.", "At Pt2, a coarser mesh of k-points changes the gradient by 6%.", "By Löwdin's projections, Pt1's d orbitals hold 9.00 electrons, and dxy + dx²−y² − (dxz + dyz)/2 − dz² is −0.01, with z along the axis of Vzz; Pt2's d orbitals hold 9.00 electrons, and dxy + dx²−y² − (dxz + dyz)/2 − dz² is +0.02, with z along the axis of Vzz; Pt3's d orbitals hold 9.00 electrons, and dxy + dx²−y² − (dxz + dyz)/2 − dz² is −0.02, with z along the axis of Vzz. These counts move charge from anions to cations, so they compare only between sites with like neighbours, and to about 0.03 electron. A positive imbalance makes Vzz more positive, but uneven p orbitals, which aren't counted, often outweigh it.", "The gradient at Pt1, Pt2 and Pt3 is what is left of large parts that cancel. In our repeats of gradients over 0.3 × 10²¹ V/m² that passed our other checks, our DFT code's and VASP's sizes differed by over a quarter at 3 of 36 sites of Pd and 12 of 55 of Pt.", "At La, Mn, Ge1 and Ge2, a coarser mesh of k-points may change the gradient by up to a quarter, or by 0.04 × 10²¹ V/m² where it is small."]}, "run_times": {"this_property": ["Our DFT code, r²SCAN single point with electric field gradients, 2 runs (20 atoms, spin-polarised, 800 eV cutoff): 1.9 min (216 k-points) and 13 min (512 k-points) on 16 vCPUs (Intel Xeon).", "Our DFT code, r²SCAN single point (20 atoms, 216 k-points, spin-polarised): 84 s on 16 vCPUs (Intel Xeon).", "Together these used 4.4 vCPU-hours."]}}